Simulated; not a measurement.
{"material": "Pt(111) on In₂O₃(110) (bixbyite structure)", "family": "metal films on oxides and halides", "design": {"metal": "Pt(111)", "substrate": "In2O3(110)"}, "interface": "Pt(111) on In₂O₃(110) (bixbyite structure)", "metal_structure": "fcc", "model": "A clean film on a clean face, at 0 K. It is strained to a common cell with at least six of its atoms to a layer, and never to a smaller one or a multiple of that, even where the two lattices match, so it usually meets the face at many different sites. The work of adhesion is the work to part them, or twice the metal's surface energy if that is less. The contact angle follows from it by the Young–Dupré equation.", "method": "r²SCAN+rVV10 with PAW at 450 eV, in the DFT code. The learned potential PET-MAD searched for the face's reconstruction and the film's placing, and DFT relaxed the lowest that it found, with the ceramic's lower half held and the film's outer layers rigid. There is no dipole correction. Each material's crystal and surface energy, and an insulator's band edges, were calculated once beforehand, and aren't among this design's timed runs.", "check_against_measurements": {"summary": "The work of adhesion was compared with published wetting, mostly read at second hand (Harding 1970, Ogino 1973, Li 1992, Gladkikh 2015, and others). Nearly all is of liquid drops, whose works were divided by 0.78, the median ratio of the liquids' measured tensions to the calculated surface energies. On 46 pairs, changes were 0.73 J/m² off, against 0.84 for predicting none, but changes of substrate alone were no better than predicting none, and Fe, Co and Ni on silica came out about 1 J/m² too low. So the least change is supported only for a change of metal. A single contact angle, fitted to all pairs, does better, at 0.60. Pairs that reacted in the laboratory were left out, though some are allowed here, such as Ti on MgO. The angle was not scored, and the height and the barrier are unchecked. Three pairs that were found later, on Y₂O₃ and BaTiO₃, were missed by 0.4 to 0.6 J/m², and leave those figures nearly as they are. Only 16 of the listed crystals were compared, so the rest are unchecked, as are films of Sb, Bi and compounds.", "properties": {"work of adhesion": {"bar": "missed, with an error in a change of 0.73 J/m² where at most 0.45 was allowed, and 73% of signs right where 80% were needed", "least_change_taken_as_resolved": "0.8 J/m²"}}, "failed": {"a work of adhesion's change between two substrates": "an error in a change of 0.68 J/m², against a bar of 0.45 and 0.60 for predicting no change"}}, "known_limit": "The work to part is the strained film's, while the metal's surface energy is the unstrained one. The contact angle, the cap on the work of adhesion and any interface energy therefore mix the two, and may be biased where the strain changes the film's area by over 5%, as it does in this cell. The size of that bias wasn't calculated.", "warnings": ["A barrier below about 1 eV may be no barrier at all, since r²SCAN's Fermi level stops near its own conduction edge, which lies up to 0.8 eV below HSE06's."], "work_of_adhesion_J_per_m2": 1.75, "work_to_part_J_per_m2": 1.75, "work_to_part_before_sides_relax_J_per_m2": 2.3, "work_to_part_by_PET_MAD_J_per_m2": 1.28, "given_back_as_sides_relax_J_per_m2": {"film": 0.14, "ceramic": 0.41}, "contact_angle_degrees": 100, "metal_surface_energy_J_per_m2": 2.1, "ceramic_surface_energy_mean_of_both_faces_J_per_m2": 1.53, "first_layer_above_highest_ceramic_atom_angstrom": 2.0, "first_layer_to_nearest_ceramic_atom": {"Pt–O": {"least_angstrom": 2.04, "mean_angstrom": 2.7, "film_atoms": 20, "film_atoms_near_the_least": 10, "near_means_within_angstrom": 0.35}, "Pt–In": {"least_angstrom": 2.61, "mean_angstrom": 2.88, "film_atoms": 20, "film_atoms_near_the_least": 13, "near_means_within_angstrom": 0.35}}, "in_the_top_angstrom_of_a_cell_of_the_bare_face": "6 O and 4 In", "area_angstrom2": 145.1, "film_principal_strains": [0.0533, 0.032], "angle_as_laid_between_film_shortest_in_plane_bond_and_face_shortest_repeat_degrees": 25.2, "k_mesh": [3, 2, 1], "electron_barrier_with_HSE06_edges_eV": 0.21, "ceramic_HSE06_gap_on_its_mesh_eV": 2.65, "barrier_range_over_the_middle_atoms_eV": 0.31, "barrier_definition": "The bulk's HSE06 conduction edge, lined up on the electrostatic potential at the slab's middle atoms, less the slab's r²SCAN+rVV10 Fermi level. The range is the span of those atoms' line-ups. That span is between single sites of a thin, relaxed slab, and isn't the mean's error. In 173 test designs the innermost atoms alone moved the mean by at most about 0.25 eV.", "bulk_HSE06_and_r2SCAN_edges_seconds_on_16_CPUs": 905, "structure_relaxed_by_PET_MAD": {"cell_angstrom": [[5.848, 8.27, 0.0], [-11.695, 8.27, 0.0], [0.0, 0.0, 32.767]], "elements": ["O", "O", "O", "O", "In", "In", "O", "O", "In", "In", "In", "In", "O", "O", "In", "In", "O", "O", "O", "O", "In", "In", "O", "O", "O", "O", "O", "O", "In", "In", "In", "In", "O", "O", "O", "O", "O", "O", "In", "In", "O", "O", "O", "O", "In", "In", "O", "O", "In", "In", "In", "In", "O", "O", "In", "In", "O", "O", "O", "O", "In", "In", "O", "O", "O", "O", "O", "O", "In", "In", "In", "In", "O", "O", "O", "O", "O", "O", "In", "In", "O", "O", "O", "O", "In", "In", "O", "O", "In", "In", "In", "In", "O", "O", "In", "In", "O", "O", "O", "O", "In", "In", "O", "O", "O", "O", "O", "O", "In", "In", "In", "In", "O", "O", "O", "O", "O", "O", "In", "In", "O", "O", "O", "O", "In", "In", "O", "O", "In", "In", "In", "In", "O", "O", "In", "In", "O", "O", "O", "O", "In", "In", "O", "O", "O", "O", "O", "O", "In", "In", "In", "In", "O", "O", "O", "O", "O", "O", "In", "In", "Pt", "Pt", "Pt", "Pt", "Pt", "Pt", "Pt", "Pt", "Pt", "Pt", "Pt", "Pt", "Pt", "Pt", "Pt", "Pt", "Pt", "Pt", "Pt", "Pt", "Pt", "Pt", "Pt", "Pt", "Pt", "Pt", "Pt", "Pt", "Pt", "Pt", "Pt", "Pt", "Pt", "Pt", "Pt", "Pt", "Pt", "Pt", "Pt", "Pt", "Pt", "Pt", "Pt", "Pt", "Pt", "Pt", "Pt", "Pt", "Pt", "Pt", "Pt", "Pt", "Pt", "Pt", "Pt", "Pt", "Pt", "Pt", "Pt", "Pt", "Pt", "Pt", "Pt", "Pt", "Pt", "Pt", "Pt", "Pt", "Pt", "Pt", "Pt", "Pt", "Pt", "Pt", "Pt", "Pt", "Pt", "Pt", "Pt", "Pt"], "positions_angstrom": [[-5.221, 8.37, 5.5], [3.55, 8.37, 5.5], [-7.953, 10.324, 5.558], [0.818, 10.324, 5.558], [-10.026, 10.097, 5.794], [-1.255, 10.097, 5.794], [-5.594, 14.026, 5.714], [-2.67, 5.756, 5.714], [-7.319, 8.248, 5.914], [1.453, 8.248, 5.914], [-1.456, 4.133, 5.922], [-4.379, 12.403, 5.922], [-0.337, 2.392, 5.707], [-3.261, 10.662, 5.707], [4.131, 6.4, 6.093], [-4.64, 6.4, 6.093], [2.006, 6.178, 6.046], [-6.766, 6.178, 6.046], [-0.716, 8.102, 6.023], [-9.488, 8.102, 6.023], [-4.563, 9.436, 7.237], [-1.639, 1.166, 7.237], [-0.419, 5.175, 7.426], [-3.342, 13.445, 7.426], [1.941, 2.932, 7.524], [-0.983, 11.202, 7.524], [-5.404, 11.446, 7.482], [-2.48, 3.176, 7.482], [-7.52, 11.087, 7.577], [1.252, 11.087, 7.577], [-1.666, 6.943, 7.495], [-4.59, 15.213, 7.495], [-7.813, 13.185, 7.729], [-4.889, 4.915, 7.729], [-6.687, 9.05, 7.808], [2.084, 9.05, 7.808], [5.048, 7.526, 7.733], [-3.724, 7.526, 7.733], [1.675, 5.075, 7.827], [-7.096, 5.075, 7.827], [-9.633, 8.266, 9.02], [-0.861, 8.266, 9.02], [-3.616, 10.112, 9.082], [-0.692, 1.842, 9.082], [-1.258, 3.982, 9.168], [-4.182, 12.252, 9.168], [2.256, 6.555, 9.336], [-6.516, 6.555, 9.336], [1.457, 2.078, 9.428], [-1.467, 10.348, 9.428], [-7.294, 14.472, 9.388], [-4.37, 6.202, 9.388], [-5.154, 14.119, 9.417], [-2.23, 5.849, 9.417], [-7.517, 8.417, 9.639], [1.255, 8.417, 9.639], [-8.092, 10.565, 9.661], [0.68, 10.565, 9.661], [0.834, 4.162, 9.713], [-2.09, 12.432, 9.713], [-1.653, 7.364, 10.9], [-4.577, 15.634, 10.9], [-7.909, 13.163, 11.02], [-4.986, 4.893, 11.02], [-4.985, 11.644, 11.035], [-2.061, 3.374, 11.035], [4.91, 7.481, 11.066], [-3.862, 7.481, 11.066], [-4.188, 9.584, 11.177], [-1.264, 1.314, 11.177], [1.66, 5.449, 11.177], [-7.112, 5.449, 11.177], [-6.275, 9.175, 11.279], [2.497, 9.175, 11.279], [-10.742, 9.514, 11.336], [-1.97, 9.514, 11.336], [0.427, 7.261, 11.34], [-8.344, 7.261, 11.34], [-7.112, 11.231, 11.419], [-4.188, 2.961, 11.419], [0.718, 4.231, 12.668], [-2.227, 12.511, 12.663], [-1.962, 6.227, 12.703], [-4.877, 14.498, 12.7], [-7.099, 14.327, 12.705], [-4.187, 6.068, 12.716], [-8.354, 10.177, 12.946], [0.442, 10.198, 12.939], [-1.444, 4.13, 12.963], [-4.388, 12.395, 12.977], [-7.305, 8.272, 12.968], [1.472, 8.275, 12.968], [2.512, 6.366, 13.03], [-6.277, 6.364, 13.043], [1.259, 2.186, 13.245], [-1.654, 10.478, 13.214], [-3.884, 10.299, 13.237], [-0.94, 2.022, 13.267], [-6.545, 12.283, 13.326], [-3.6, 4.034, 13.354], [1.308, 5.31, 14.503], [-1.664, 13.58, 14.507], [-6.293, 9.282, 14.647], [2.518, 9.282, 14.638], [4.922, 7.0, 14.594], [-3.879, 7.029, 14.609], [0.458, 7.367, 14.662], [-8.342, 7.374, 14.694], [-1.628, 6.986, 14.706], [-4.575, 15.218, 14.734], [-7.536, 11.079, 14.785], [1.268, 11.1, 14.786], [-10.769, 9.068, 14.985], [-1.974, 9.076, 14.855], [-0.805, 4.877, 14.91], [-3.778, 13.148, 14.938], [2.04, 3.351, 15.011], [-0.859, 11.673, 14.981], [-4.19, 9.163, 14.994], [-1.259, 0.865, 15.025], [-6.71, 12.336, 16.31], [-3.677, 4.084, 16.412], [2.3, 5.965, 16.262], [-6.497, 5.988, 16.274], [1.684, 8.173, 16.345], [-7.114, 8.133, 16.349], [-0.779, 2.384, 16.696], [-3.641, 10.66, 16.502], [4.416, 6.137, 16.527], [-4.346, 6.221, 16.564], [-10.274, 10.343, 16.685], [-1.459, 10.33, 16.592], [-8.141, 9.959, 16.693], [0.652, 10.025, 16.564], [-4.587, 12.499, 16.817], [-1.581, 4.325, 16.756], [-2.214, 6.421, 16.743], [-5.134, 14.637, 16.8], [3.851, 8.163, 16.877], [-5.023, 8.246, 16.911], [-7.578, 11.442, 18.161], [-4.568, 3.2, 18.155], [-10.784, 8.998, 18.35], [-2.145, 9.017, 18.064], [0.769, 7.434, 18.062], [-7.857, 7.44, 18.302], [1.914, 3.432, 18.325], [-0.813, 11.57, 18.384], [1.636, 5.527, 18.266], [-7.047, 5.404, 18.26], [-4.171, 9.521, 18.323], [-1.256, 1.106, 18.399], [-0.575, 5.049, 18.488], [-3.265, 13.221, 18.421], [3.881, 5.346, 18.543], [-4.883, 5.45, 18.552], [-5.447, 11.308, 18.542], [-3.33, 1.643, 18.715], [-1.266, 7.192, 18.467], [-9.949, 7.039, 18.472], [-1.908, 18.615, 20.643], [-5.05, 14.566, 20.786], [-7.575, 13.433, 20.6], [-4.23, 20.079, 20.53], [-4.473, 17.343, 20.547], [-7.238, 16.211, 20.718], [-9.858, 14.981, 20.758], [-6.541, 21.731, 20.611], [-6.862, 18.998, 20.726], [-9.533, 17.87, 20.697], [-12.111, 16.703, 20.779], [-8.775, 23.607, 20.69], [-9.164, 20.73, 20.715], [-12.164, 19.562, 20.563], [-14.548, 18.232, 20.711], [0.537, 17.003, 20.648], [-11.312, 22.482, 20.575], [-2.931, 12.864, 20.554], [-5.352, 11.597, 20.604], [-1.95, 15.839, 20.51], [-0.287, 18.48, 22.875], [-3.197, 14.41, 22.812], [-5.896, 13.064, 22.839], [-2.612, 20.174, 22.818], [-2.909, 17.214, 22.793], [-5.522, 16.092, 22.899], [-8.16, 14.786, 22.893], [-4.93, 21.77, 22.825], [-5.162, 18.933, 22.843], [-7.887, 17.716, 22.907], [-10.468, 16.541, 22.879], [-7.198, 23.434, 22.85], [-7.554, 20.578, 22.885], [-10.31, 19.411, 22.813], [-12.857, 18.207, 22.876], [-9.593, 25.118, 22.892], [-9.901, 22.243, 22.894], [-12.614, 21.08, 22.773], [-3.53, 11.547, 22.827], [-0.546, 15.578, 22.787], [-4.456, 10.124, 25.001], [-1.532, 14.258, 25.001], [-4.164, 13.018, 25.001], [-6.795, 11.778, 25.001], [-1.24, 17.153, 25.001], [-3.871, 15.912, 25.001], [-6.503, 14.672, 25.001], [-9.134, 13.432, 25.001], [-3.579, 18.807, 25.001], [-6.21, 17.566, 25.001], [-8.842, 16.326, 25.001], [-11.473, 15.086, 25.001], [-5.918, 20.461, 25.001], [-8.55, 19.22, 25.001], [-11.181, 17.98, 25.001], [-13.812, 16.74, 25.001], [-8.257, 22.115, 25.001], [-10.889, 20.874, 25.001], [-13.52, 19.634, 25.001], [-10.596, 23.769, 25.001], [-1.922, 18.669, 27.267], [-4.846, 14.534, 27.267], [-7.477, 13.294, 27.267], [-4.261, 20.323, 27.267], [-4.554, 17.429, 27.267], [-7.185, 16.188, 27.267], [-9.816, 14.948, 27.267], [-6.6, 21.977, 27.267], [-6.893, 19.083, 27.267], [-9.524, 17.842, 27.267], [-12.156, 16.602, 27.267], [-8.939, 23.631, 27.267], [-9.232, 20.737, 27.267], [-11.863, 19.496, 27.267], [-14.495, 18.256, 27.267], [0.417, 17.015, 27.267], [-11.571, 22.391, 27.267], [-2.507, 12.88, 27.267], [-5.138, 11.64, 27.267], [-2.214, 15.775, 27.267]]}, "structure_relaxed_by_DFT": {"cell_angstrom": [[5.848, 8.27, 0.0], [-11.695, 8.27, 0.0], [0.0, 0.0, 32.767]], "elements": ["O", "O", "O", "O", "In", "In", "O", "O", "In", "In", "In", "In", "O", "O", "In", "In", "O", "O", "O", "O", "In", "In", "O", "O", "O", "O", "O", "O", "In", "In", "In", "In", "O", "O", "O", "O", "O", "O", "In", "In", "O", "O", "O", "O", "In", "In", "O", "O", "In", "In", "In", "In", "O", "O", "In", "In", "O", "O", "O", "O", "In", "In", "O", "O", "O", "O", "O", "O", "In", "In", "In", "In", "O", "O", "O", "O", "O", "O", "In", "In", "O", "O", "O", "O", "In", "In", "O", "O", "In", "In", "In", "In", "O", "O", "In", "In", "O", "O", "O", "O", "In", "In", "O", "O", "O", "O", "O", "O", "In", "In", "In", "In", "O", "O", "O", "O", "O", "O", "In", "In", "O", "O", "O", "O", "In", "In", "O", "O", "In", "In", "In", "In", "O", "O", "In", "In", "O", "O", "O", "O", "In", "In", "O", "O", "O", "O", "O", "O", "In", "In", "In", "In", "O", "O", "O", "O", "O", "O", "In", "In", "Pt", "Pt", "Pt", "Pt", "Pt", "Pt", "Pt", "Pt", "Pt", "Pt", "Pt", "Pt", "Pt", "Pt", "Pt", "Pt", "Pt", "Pt", "Pt", "Pt", "Pt", "Pt", "Pt", "Pt", "Pt", "Pt", "Pt", "Pt", "Pt", "Pt", "Pt", "Pt", "Pt", "Pt", "Pt", "Pt", "Pt", "Pt", "Pt", "Pt", "Pt", "Pt", "Pt", "Pt", "Pt", "Pt", "Pt", "Pt", "Pt", "Pt", "Pt", "Pt", "Pt", "Pt", "Pt", "Pt", "Pt", "Pt", "Pt", "Pt", "Pt", "Pt", "Pt", "Pt", "Pt", "Pt", "Pt", "Pt", "Pt", "Pt", "Pt", "Pt", "Pt", "Pt", "Pt", "Pt", "Pt", "Pt", "Pt", "Pt"], "positions_angstrom": [[-5.221, 8.37, 5.5], [3.55, 8.37, 5.5], [-7.953, 10.324, 5.558], [0.818, 10.324, 5.558], [-10.026, 10.097, 5.794], [-1.255, 10.097, 5.794], [-5.594, 14.026, 5.714], [-2.67, 5.756, 5.714], [-7.319, 8.248, 5.914], [1.453, 8.248, 5.914], [-1.456, 4.133, 5.922], [-4.379, 12.403, 5.922], [-0.337, 2.392, 5.707], [-3.261, 10.662, 5.707], [4.131, 6.4, 6.093], [-4.64, 6.4, 6.093], [2.006, 6.178, 6.046], [-6.766, 6.178, 6.046], [-0.716, 8.102, 6.023], [-9.488, 8.102, 6.023], [-4.563, 9.436, 7.237], [-1.639, 1.166, 7.237], [-0.419, 5.175, 7.426], [-3.342, 13.445, 7.426], [1.941, 2.932, 7.524], [-0.983, 11.202, 7.524], [-5.404, 11.446, 7.482], [-2.48, 3.176, 7.482], [-7.52, 11.087, 7.577], [1.252, 11.087, 7.577], [-1.666, 6.943, 7.495], [-4.59, 15.213, 7.495], [-7.813, 13.185, 7.729], [-4.889, 4.915, 7.729], [-6.687, 9.05, 7.808], [2.084, 9.05, 7.808], [5.048, 7.526, 7.733], [-3.724, 7.526, 7.733], [1.675, 5.075, 7.827], [-7.096, 5.075, 7.827], [-9.633, 8.266, 9.02], [-0.861, 8.266, 9.02], [-3.616, 10.112, 9.082], [-0.692, 1.842, 9.082], [-1.258, 3.982, 9.168], [-4.182, 12.252, 9.168], [2.256, 6.555, 9.336], [-6.516, 6.555, 9.336], [1.457, 2.078, 9.428], [-1.467, 10.348, 9.428], [-7.294, 14.472, 9.388], [-4.37, 6.202, 9.388], [-5.154, 14.119, 9.417], [-2.23, 5.849, 9.417], [-7.517, 8.417, 9.639], [1.255, 8.417, 9.639], [-8.092, 10.565, 9.661], [0.68, 10.565, 9.661], [0.834, 4.162, 9.713], [-2.09, 12.432, 9.713], [-1.653, 7.364, 10.9], [-4.577, 15.634, 10.9], [-7.909, 13.163, 11.02], [-4.986, 4.893, 11.02], [-4.985, 11.644, 11.035], [-2.061, 3.374, 11.035], [4.91, 7.481, 11.066], [-3.862, 7.481, 11.066], [-4.188, 9.584, 11.177], [-1.264, 1.314, 11.177], [1.66, 5.449, 11.177], [-7.112, 5.449, 11.177], [-6.275, 9.175, 11.279], [2.497, 9.175, 11.279], [-10.742, 9.514, 11.336], [-1.97, 9.514, 11.336], [0.427, 7.261, 11.34], [-8.344, 7.261, 11.34], [-7.112, 11.231, 11.419], [-4.188, 2.961, 11.419], [0.715, 4.231, 12.653], [-2.233, 12.513, 12.644], [-1.964, 6.227, 12.691], [-4.879, 14.496, 12.686], [-7.1, 14.324, 12.711], [-4.186, 6.067, 12.723], [-8.359, 10.178, 12.928], [0.44, 10.201, 12.921], [-1.444, 4.13, 12.969], [-4.392, 12.392, 12.984], [-7.306, 8.273, 12.975], [1.471, 8.277, 12.977], [2.51, 6.362, 13.013], [-6.278, 6.361, 13.026], [1.256, 2.187, 13.252], [-1.655, 10.481, 13.218], [-3.889, 10.296, 13.224], [-0.945, 2.019, 13.253], [-6.55, 12.275, 13.31], [-3.602, 4.03, 13.34], [1.302, 5.312, 14.503], [-1.673, 13.582, 14.5], [-6.293, 9.277, 14.628], [2.52, 9.285, 14.623], [4.921, 6.996, 14.581], [-3.879, 7.025, 14.598], [0.455, 7.362, 14.646], [-8.35, 7.37, 14.681], [-1.629, 6.986, 14.715], [-4.581, 15.216, 14.738], [-7.542, 11.073, 14.78], [1.264, 11.103, 14.782], [-10.77, 9.062, 14.959], [-1.974, 9.072, 14.826], [-0.81, 4.875, 14.897], [-3.784, 13.148, 14.922], [2.029, 3.347, 14.988], [-0.866, 11.675, 14.947], [-4.19, 9.162, 14.994], [-1.26, 0.862, 15.022], [-6.717, 12.33, 16.276], [-3.688, 4.079, 16.39], [2.298, 5.968, 16.244], [-6.501, 5.989, 16.251], [1.686, 8.187, 16.346], [-7.117, 8.132, 16.347], [-0.796, 2.371, 16.656], [-3.645, 10.658, 16.47], [4.41, 6.125, 16.527], [-4.352, 6.221, 16.56], [-10.282, 10.336, 16.677], [-1.464, 10.337, 16.578], [-8.14, 9.958, 16.657], [0.643, 10.032, 16.53], [-4.598, 12.487, 16.808], [-1.592, 4.312, 16.747], [-2.227, 6.402, 16.733], [-5.145, 14.625, 16.787], [3.853, 8.151, 16.856], [-5.027, 8.25, 16.889], [-7.585, 11.417, 18.154], [-4.57, 3.195, 18.15], [-10.796, 8.973, 18.259], [-2.171, 8.979, 17.969], [0.712, 7.412, 17.984], [-7.892, 7.435, 18.257], [1.913, 3.434, 18.269], [-0.825, 11.568, 18.328], [1.625, 5.532, 18.258], [-7.069, 5.399, 18.24], [-4.174, 9.51, 18.326], [-1.265, 1.096, 18.388], [-0.551, 5.019, 18.433], [-3.263, 13.211, 18.358], [3.879, 5.313, 18.501], [-4.917, 5.455, 18.51], [-5.45, 11.304, 18.475], [-3.372, 1.572, 18.618], [-1.3, 7.176, 18.476], [-9.973, 7.021, 18.476], [-1.916, 18.57, 20.644], [-5.069, 14.526, 20.789], [-7.609, 13.416, 20.559], [-4.261, 20.008, 20.482], [-4.523, 17.291, 20.518], [-7.271, 16.193, 20.711], [-9.884, 14.94, 20.746], [-6.571, 21.71, 20.549], [-6.906, 18.992, 20.704], [-9.565, 17.828, 20.613], [-12.122, 16.653, 20.773], [-8.801, 23.581, 20.674], [-9.188, 20.68, 20.682], [-12.174, 19.521, 20.518], [-14.551, 18.198, 20.704], [0.505, 16.99, 20.641], [-11.326, 22.45, 20.536], [-2.955, 12.787, 20.512], [-5.392, 11.604, 20.542], [-1.961, 15.796, 20.479], [-0.262, 18.497, 22.817], [-3.163, 14.434, 22.733], [-5.889, 13.042, 22.78], [-2.615, 20.179, 22.749], [-2.909, 17.225, 22.757], [-5.518, 16.112, 22.838], [-8.148, 14.782, 22.839], [-4.938, 21.743, 22.769], [-5.169, 18.938, 22.785], [-7.902, 17.721, 22.845], [-10.458, 16.523, 22.834], [-7.202, 23.406, 22.795], [-7.558, 20.576, 22.827], [-10.321, 19.38, 22.748], [-12.854, 18.194, 22.825], [-9.602, 25.107, 22.835], [-9.9, 22.244, 22.833], [-12.604, 21.075, 22.695], [-3.517, 11.555, 22.776], [-0.543, 15.59, 22.745], [-4.443, 10.137, 24.911], [-1.519, 14.272, 24.911], [-4.15, 13.031, 24.911], [-6.782, 11.791, 24.911], [-1.226, 17.166, 24.911], [-3.858, 15.926, 24.911], [-6.489, 14.685, 24.911], [-9.121, 13.445, 24.911], [-3.566, 18.82, 24.911], [-6.197, 17.58, 24.911], [-8.828, 16.339, 24.911], [-11.46, 15.099, 24.911], [-5.905, 20.474, 24.911], [-8.536, 19.234, 24.911], [-11.168, 17.993, 24.911], [-13.799, 16.753, 24.911], [-8.244, 22.128, 24.911], [-10.875, 20.888, 24.911], [-13.507, 19.647, 24.911], [-10.583, 23.782, 24.911], [-1.909, 18.682, 27.178], [-4.833, 14.548, 27.178], [-7.464, 13.307, 27.178], [-4.248, 20.336, 27.178], [-4.54, 17.442, 27.178], [-7.172, 16.202, 27.178], [-9.803, 14.961, 27.178], [-6.587, 21.99, 27.178], [-6.879, 19.096, 27.178], [-9.511, 17.856, 27.178], [-12.142, 16.615, 27.178], [-8.926, 23.644, 27.178], [-9.218, 20.75, 27.178], [-11.85, 19.51, 27.178], [-14.481, 18.269, 27.178], [0.43, 17.028, 27.178], [-11.558, 22.404, 27.178], [-2.494, 12.894, 27.178], [-5.125, 11.653, 27.178], [-2.201, 15.788, 27.178]]}, "run_times": ["search of a film's placings with PET-MAD (240 atoms): 308 s on 16 vCPUs (AMD EPYC).", "r²SCAN+rVV10 relaxation of a slab (240 atoms): 319 s on 60 vCPUs (AMD EPYC).", "r²SCAN+rVV10 relaxation of a slab, 4 runs (80 to 160 atoms): 80 to 1,512 s each on 16 vCPUs (AMD EPYC).", "r²SCAN+rVV10 levels of a slab (240 atoms): 235 s on 60 vCPUs (AMD EPYC)."]}